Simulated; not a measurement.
{"series": "Core levels after a step on bare Ru(0001): first L is adsorbed alone; and in this step it breaks at its C–H bond", "what_changes": "the ligand L", "about": "These values are gathered from the members' own records, and the series may have further members that aren't given here. A pair of members is compared in the methods that have both. The methods disagree on it if two put it in opposite orders, each by more than any stated margin, and it's otherwise too close to tell if one is within that margin. Signs are counted likewise. A percentage is null where the mean size is within the margin. Agreement between methods doesn't show that they're right.", "quantities": [{"quantity": "C 1s binding energy from the Fermi level, in eV", "methods_and_checks": ["Plane-wave PAW DFT in VASP 6.6.1, as the difference of total energies with and without a core hole, corrected on a surface for the hole's periodic images. Each functional takes the same structure, which r²SCAN+rVV10 in our DFT code relaxed, mostly from a learned potential's proposal. Each element's binding energies are tied to one measured line, so the functionals' agreement on their size shows little, and it's their changes between members that test them. The runs have a frozen core, and on our test molecules r²SCAN's 2p shifts of Al, Si, P and S were on average 6 to 7% larger than all-electron PySCF's, by up to 0.6 eV, and some metals' were off by as large a share or more. A small shift whose initial- and final-state parts nearly cancel can be off by a larger one. A member with unlike atoms of an element gives the sort that its note names. Unless the quantity names an element, that atom can be of another element from one member to the next, as the one that binds comes first. Outside metals each face has its own zero, its vacuum level, so a change of binding energy between faces includes that of their potentials, and spectra wouldn't show it as it stands. Members can differ in their site and coverage, and their own records have the known errors."], "members": [{"member": "Cp", "note": "1s of C in C5H4, bonded to 2 C, and to 3 Ru of the surface; its sort is unchecked against measurements", "r²SCAN": 283.73, "RPBE": 283.79, "PBEsol": 283.98}, {"member": "Et", "note": "1s of C in C2H4, bonded to 2 H and C, and to 2 Ru of the surface", "r²SCAN": 284.31, "RPBE": 284.34, "PBEsol": 284.42}, {"member": "Me", "note": "1s of C in CH2, bonded to 2 H, and to 3 Ru of the surface", "r²SCAN": 283.51, "RPBE": 283.61, "PBEsol": 283.73}, {"member": "NMe₂", "note": "1s of C in C2H5N, bonded to 2 H and N, and to Ru of the surface; its sort is unchecked against measurements", "r²SCAN": 283.79, "RPBE": 283.88, "PBEsol": 283.94}, {"member": "OMe", "note": "1s of C in CH2O, bonded to 2 H and O, and to Ru of the surface", "r²SCAN": 284.26, "RPBE": 284.33, "PBEsol": 284.4}], "agreement": {"margin": 0.1, "all methods": {"on_each_member's_sign": {"agree": 5, "disagree": 0}, "on_each_pair's_order": {"agree": 8, "disagree": 0, "too_close_to_tell": 2}}, "RPBE against r²SCAN": {"on_each_member's_sign": {"agree": 5, "disagree": 0}, "on_each_pair's_order": {"agree": 8, "disagree": 0, "too_close_to_tell": 2}, "mean_difference": 0.07, "mean_absolute_difference_as_percent_of_the_mean_size": 0.0, "mean_absolute_difference_in_changes_between_members_as_percent_of_their_mean_size": 8.0}, "PBEsol against r²SCAN": {"on_each_member's_sign": {"agree": 5, "disagree": 0}, "on_each_pair's_order": {"agree": 8, "disagree": 0, "too_close_to_tell": 2}, "mean_difference": 0.174, "mean_absolute_difference_as_percent_of_the_mean_size": 0.1, "mean_absolute_difference_in_changes_between_members_as_percent_of_their_mean_size": 16.9}}}, {"quantity": "shift from the substrate's own line, of a surface atom that the species has changed, in eV", "methods_and_checks": ["Plane-wave PAW DFT in VASP 6.6.1, as the difference of total energies with and without a core hole, corrected on a surface for the hole's periodic images. Each functional takes the same structure, which r²SCAN+rVV10 in our DFT code relaxed, mostly from a learned potential's proposal. Each element's binding energies are tied to one measured line, so the functionals' agreement on their size shows little, and it's their changes between members that test them. The runs have a frozen core, and on our test molecules r²SCAN's 2p shifts of Al, Si, P and S were on average 6 to 7% larger than all-electron PySCF's, by up to 0.6 eV, and some metals' were off by as large a share or more. A small shift whose initial- and final-state parts nearly cancel can be off by a larger one. A member with unlike atoms of an element gives the sort that its note names. Unless the quantity names an element, that atom can be of another element from one member to the next, as the one that binds comes first. Outside metals each face has its own zero, its vacuum level, so a change of binding energy between faces includes that of their potentials, and spectra wouldn't show it as it stands. Members can differ in their site and coverage, and their own records have the known errors."], "members": [{"member": "Cp", "note": "3d5/2 of surface Ru bonded to 9 Ru, and to 2 C of the species; its sort is unchecked against measurements", "r²SCAN": -0.21, "RPBE": -0.19, "PBEsol": -0.19}, {"member": "Et", "note": "3d5/2 of surface Ru bonded to H and 9 Ru, and to 2 C of the species", "r²SCAN": -0.05, "RPBE": -0.04, "PBEsol": -0.04}, {"member": "Me", "note": "3d5/2 of surface Ru bonded to H and 9 Ru, and to C of the species", "r²SCAN": -0.2, "RPBE": -0.19, "PBEsol": -0.2}, {"member": "NMe₂", "note": "3d5/2 of surface Ru bonded to 9 Ru, and to N of the species; its sort is unchecked against measurements", "r²SCAN": -0.17, "RPBE": -0.16, "PBEsol": -0.15}, {"member": "OMe", "note": "3d5/2 of surface Ru bonded to H and 9 Ru, and to C of the species", "r²SCAN": -0.33, "RPBE": -0.31, "PBEsol": -0.31}], "agreement": {"margin": 0.1, "all methods": {"on_each_member's_sign": {"agree": 4, "disagree": 0, "too_close_to_tell": 1}, "on_each_pair's_order": {"agree": 7, "disagree": 0, "too_close_to_tell": 3}}, "RPBE against r²SCAN": {"on_each_member's_sign": {"agree": 4, "disagree": 0, "too_close_to_tell": 1}, "on_each_pair's_order": {"agree": 7, "disagree": 0, "too_close_to_tell": 3}, "mean_difference": 0.014, "mean_absolute_difference_as_percent_of_the_mean_size": 7.3, "mean_absolute_difference_in_changes_between_members_as_percent_of_their_mean_size": 5.0}, "PBEsol against r²SCAN": {"on_each_member's_sign": {"agree": 4, "disagree": 0, "too_close_to_tell": 1}, "on_each_pair's_order": {"agree": 7, "disagree": 0, "too_close_to_tell": 3}, "mean_difference": 0.014, "mean_absolute_difference_as_percent_of_the_mean_size": 7.3, "mean_absolute_difference_in_changes_between_members_as_percent_of_their_mean_size": 8.3}}}]}